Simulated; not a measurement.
{"formula": "Ta2CN", "space_group": "P4/mmm", "property": "surface energy and work function", "of": {"face": "(0 0 1)", "terminations": ["TaN, with TaC at 2.22 Å beneath it as cut", "TaC, with TaN at 2.22 Å beneath it as cut"]}, "method": {"name": "r²SCAN on a slab", "program": "dft", "known_error": "In our r²SCAN tests, work functions were 0.2 eV too low on average and up to 0.7 (37 faces of 16 crystals), and five elements' mean surface energies within 21% of measurement; compounds' are untested."}, "notes": ["The surface stress is rough: in our test on one face of a metal, it went from 0.8 to 1.9 N/m with the mesh and the thickness.", "The cut breaks 40.8 Ta–Ta (3.13 Å), 10.2 Ta–C (2.22 Å) and 10.2 Ta–N (2.22 Å) bonds per nm², for the two new faces together.", "The slab's two sides differ, so its energy and stress are their means, and any pair of numbers is in the order of the terminations.", "The slab is bare and stoichiometric. A learned potential (PET-OMat) chose its cut and starting positions, from which r²SCAN relaxed it, with its middle held. A reconstruction may have been missed, and no other thickness was tried.", "The values leave out spin–orbit coupling."], "values": {"mean_surface_energy_J_per_m2": 1.48, "work_function_eV": [2.98, 3.66], "mean_tensile_surface_stress_averaged_over_directions_N_per_m": 5.1, "outer_atoms_move_out_from_slab_middle_A": [{"Ta": -0.17, "N": 0.1}, {"Ta": -0.14, "C": 0.12}]}, "structure": {"cell": {"a": 3.129, "c": 4.434}, "sites": [["Ta", "1a", 0, 0, 0], ["Ta", "1d", 0.5, 0.5, 0.5], ["C", "1b", 0, 0, 0.5], ["N", "1c", 0.5, 0.5, 0]], "relaxed_in": "r²SCAN", "starting_structure": "an ordered model of a disordered alloy, made by putting other elements into a structure from the Materials Project or the Crystallography Open Database and relaxing it with the learned potential PET-OMat", "slab": {"atoms": 16, "thickness_A": 17.7, "surface_cell": {"a": 3.13, "b": 3.13, "gamma": 90.0}}}, "ground_state": {"method": "r²SCAN", "program": "dft", "energy_above_hull_meV_per_atom": 178, "magnetic_order": "none"}, "notes_on_the_results": {"notes": ["The remaining notes are on the crystal's structure and ground state.", "Another structure of this formula, one from the Materials Project in space group I4_1/amd, lies 20 meV per atom below the crystal."]}, "run_times": {"this_property": ["The learned potential PET-OMat, first guess at the structure, which DFT may not use (4 atoms): 7 s on 4 vCPUs (Intel Xeon).", "The learned potential PET-OMat, screening and relaxations of candidate slabs, 3 runs (at most 112 atoms): from 32 s (1 face) to 99 s (12 faces) on 16 vCPUs (AMD EPYC), summing to 3.1 min.", "r²SCAN relaxation in a fixed cell, 3 runs (cell with vacuum): from 9 s (16 atoms, 144 k-points, 6 steps) to 39 s (40 atoms, 54 k-points, 6 steps) on 16 vCPUs (AMD EPYC), summing to 72 s.", "r²SCAN single point, 3 runs: from 8 s (8 atoms, 2,457 k-points) to 35 s (40 atoms, 117 k-points, cell with vacuum) on 16 vCPUs (AMD EPYC), summing to 64 s.", "r²SCAN single point, 3 runs: from 9 s (4 atoms, 4,860 k-points) to 26 s (16 atoms, 324 k-points, cell with vacuum) on 4 vCPUs (AMD EPYC), summing to 56 s.", "Together these used 90 vCPU-minutes.", "These runs were for 3 cuts of its faces together."]}}